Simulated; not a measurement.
{"formula": "CaYON", "space_group": "P4/mmm", "property": "spin–orbit splittings at the band edges", "method": {"name": "r²SCAN with spin–orbit coupling", "program": "dft", "known_error": "In our tests on 11 semiconductors with no atom heavier than tellurium, r²SCAN's split-off energies were typically 5% under the measured ones (in Carrier and Wei, arXiv:cond-mat/0403409), while its gaps are usually too narrow, and its spin splittings have had only one test against measurement (Sakano et al., arXiv:1205.3005)."}, "notes": ["The bands, and so the gap, were made self-consistent with spin–orbit coupling, with no atom moved.", "The crystal has an inversion, which with time reversal keeps every level twofold, so no band's spins are split.", "The remaining notes are on the crystal's structure and ground state.", "The gap in r²SCAN is typically 20 to 30% too narrow, by our tests."], "structure": {"cell": {"a": 3.424, "c": 4.867}, "sites": [["Ca", "1a", 0, 0, 0], ["Y", "1d", 0.5, 0.5, 0.5], ["O", "1c", 0.5, 0.5, 0], ["N", "1b", 0, 0, 0.5]], "relaxed_in": "r²SCAN", "starting_structure": "a calculated one from the Open Quantum Materials Database"}, "values": {"r²SCAN_gap_without_the_coupling_eV": 1.12, "r²SCAN_gap_with_the_coupling_eV": 1.09, "valence_top_at": "Γ", "conduction_bottom_at": "Γ", "valence_spin_splitting_meV": 0, "valence_spin_splitting_coefficient_α_eV_Å": 0, "conduction_spin_splitting_meV": 0, "conduction_spin_splitting_coefficient_α_eV_Å": 0}, "ground_state": {"method": "r²SCAN", "program": "dft", "energy_above_hull_meV_per_atom": 51, "magnetic_order": "none"}, "notes_on_the_results": {"notes": ["Without the coupling, neither edge is a threefold level that lies clear of the other bands, so no split-off energy is given."]}, "run_times": {"this_property": ["r²SCAN+SOC single point with band energies (4 atoms, 150 k-points, with a search for the band edges over many further k-points): 8 s on 4 vCPUs (AMD EPYC)."]}}